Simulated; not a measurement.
{"formula": "La2NiPd4Sb3", "space_group": "P-4m2", "property": "plasma frequency and Fermi velocity", "method": {"name": "r²SCAN", "program": "The DFT code and BoltzTraP2 26.3.1", "known_error": "In our tests on 28 metals, its plasma frequencies missed the measured ones by 13% in the median and were mostly too high, most of all in the magnets Fe and FeSn, at 1.7 and 2.6 times the measured."}, "notes": ["BoltzTraP2 interpolated the bands from 2277 irreducible k-points. The sums over the Fermi surface are at 300 K, without spin–orbit coupling. The plasma frequency is Drude's, unscreened. All electrons are taken to have one mean free path λ, which isn't calculated. Correlations that make electrons heavier are left out.", "These are the figures of the magnetic order that is given, and can change much with that order.", "The remaining notes are on the crystal's structure and ground state.", "r²SCAN can give a metal moments that are too large, or that the real one lacks, and can choose the wrong order."], "caution": "The crystal's structure or ground state is in some doubt; see the notes after the results.", "structure": {"cell": {"a": 4.541, "c": 10.468}, "sites": [["La", "2g", 0, 0.5, 0.247], ["Ni", "1a", 0, 0, 0], ["Pd", "1c", 0.5, 0.5, 0.5], ["Pd", "1d", 0, 0, 0.5], ["Pd", "2g", 0, 0.5, 0.8834], ["Sb", "1b", 0.5, 0.5, 0], ["Sb", "2g", 0, 0.5, 0.6352]], "relaxed_in": "r²SCAN", "starting_structure": "a calculated one from the Alexandria database"}, "values": {"plasma_frequency_eV": 2.69, "rms_fermi_velocity_1e5_m_per_s": 3.3, "resistivity_times_mean_free_path_1e-16_ohm_m2": 26.0, "lowest_plasma_frequency_eV": 1.61, "highest_plasma_frequency_eV": 3.09, "resistivity_times_mean_free_path_along_best_axis_1e-16_ohm_m2": 20.3, "resistivity_times_mean_free_path_along_worst_axis_1e-16_ohm_m2": 58.6}, "ground_state": {"method": "r²SCAN", "program": "dft", "energy_above_hull_meV_per_atom": 73, "magnetic_order": "antiferromagnetic", "kind_of_order_is_decided_in_this_method": false}, "notes_on_the_results": {"notes": ["The plasma frequency is 3.09 eV in the ab plane and 1.61 along c, with a root mean square of 2.69. On their own k-mesh, these sums have 0.55 states per eV and atom at the Fermi level.", "The resistivity times λ is 20.3 × 10⁻¹⁶ Ω m² in the ab plane and 58.6 along c, with a harmonic mean of 26.0.", "The remaining notes are on the crystal's structure and ground state.", "The magnetic order is undecided, since the lowest states are too close to rank with confidence."]}, "run_times": {"this_property": ["r²SCAN single point with band energies, 21 runs (20 atoms, 256 k-points, spin-polarised): from 65 s (bands at 33 k-points) to 5.9 min (bands at 320 k-points) on 16 vCPUs (AMD EPYC), summing to 82 min.", "BoltzTraP2, band interpolation and Boltzmann transport, 6 runs (20 atoms, 24 bands): from 4 s (33 irreducible k-points) to 56 s (2,277 irreducible k-points) on 4 vCPUs (AMD EPYC), summing to 94 s.", "Together these used 22 vCPU-hours."]}}